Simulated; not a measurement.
{"formula": "C20H12N4NiS8", "space_group": "P-1", "property": "band gap", "method": {"name": "HSE06, without phonons or spin–orbit coupling", "program": "dft", "known_error": "In our tests on 44 magnetic insulators of 3d metals, HSE06 missed the measured gap, mostly an edge of absorption, by 0.7 eV on average, and was usually too wide."}, "notes": ["Whether the gap is direct is judged in the zone of the magnetic cell, which is twice as large as the crystal's primitive cell and folds its bands.", "HSE06 can open a false gap in a magnetic chalcogenide, pnictide or intermetallic compound of V, Cr, Fe, Co or Ni that is really a metal, or make a real gap far too wide: in one of our tests three times the measured one.", "The remaining notes are on the crystal's structure and ground state.", "Without a U, r²SCAN+rVV10 can turn an insulating salt or complex with moments into a metal.", "r²SCAN+rVV10 can give a metal moments that are too large, or that the real one lacks, and can choose the wrong order."], "values": {"band_gap_eV": 0.55, "gap_type": "indirect, but nearly direct", "least_direct_gap_eV": 0.57, "sizes_of_the_largest_moments_within_atomic_spheres_μB": {"Ni": 0.31}}, "structure": {"cell": {"a": 5.805, "b": 7.655, "c": 13.15, "alpha": 104.99, "beta": 97.08, "gamma": 95.77}, "sites": [["Ni", "1a", 0, 0, 0], ["C", "2i", 0.0501, 0.5304, 0.0533], ["C", "2i", 0.1082, 0.1077, 0.3495], ["C", "2i", 0.1196, 0.0955, 0.2415], ["C", "2i", 0.1316, 0.5968, 0.2558], ["C", "2i", 0.149, 0.621, 0.3729], ["C", "2i", 0.3147, 0.1755, 0.2116], ["C", "2i", 0.3238, 0.6782, 0.2286], ["C", "2i", 0.3944, 0.7343, 0.4175], ["C", "2i", 0.5083, 0.2769, 0.2864], ["C", "2i", 0.5057, 0.7738, 0.3226], ["N", "2i", 0.1064, 0.12, 0.4391], ["N", "2i", 0.3302, 0.6375, 0.6545], ["H", "2i", 0.0098, 0.6924, 0.4061], ["H", "2i", 0.1314, 0.49, 0.3919], ["H", "2i", 0.3275, 0.2799, 0.684], ["H", "2i", 0.3773, 0.8612, 0.4752], ["H", "2i", 0.4578, 0.08, 0.6704], ["H", "2i", 0.5058, 0.6592, 0.458], ["S", "2i", 0.0908, 0.5161, 0.846], ["S", "2i", 0.1129, 0.0199, 0.854], ["S", "2i", 0.326, 0.657, 0.0954], ["S", "2i", 0.3277, 0.1552, 0.0795]], "relaxed_in": "r²SCAN+rVV10", "starting_structure": "a measured one from the Crystallography Open Database"}, "ground_state": {"method": "r²SCAN+rVV10", "program": "dft", "energy_above_hull_meV_per_atom": 320, "band_gap_eV": 0.0, "magnetic_order": "antiferromagnetic"}, "notes_on_the_results": {"notes": ["The structure was relaxed as a metal's, since r²SCAN+rVV10 leaves it no gap.", "The remaining notes are on the crystal's structure and ground state.", "Its volume ends 6% smaller than in the measured structure from which it began. The calculation leaves out thermal and zero-point expansion."]}, "run_times": {"this_property": ["HSE06 single point with band energies, 2 runs (90 atoms, 6 k-points, spin-polarised): 79 s (bands at 7 k-points) and 3.1 min (bands at 8 k-points) on 32 vCPUs.", "PBEsol+U single point (90 atoms, 4 k-points, spin-polarised): 7 s on 16 vCPUs (AMD EPYC).", "HSE06 single point (90 atoms, 6 k-points, spin-polarised): 89 s on 32 vCPUs (Intel Xeon).", "Together these used 3.2 vCPU-hours."]}}